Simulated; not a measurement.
{"formula": "MgZnSe2", "space_group": "P3m1", "property": "infrared spectrum", "method": {"name": "r²SCAN+rVV10, from the harmonic vibrations at Γ and the Born charges, with the response to a field in r²SCAN", "program": "dft", "known_error": "In our tests of r²SCAN on 200 measured infrared and Raman lines of 41 crystals, half of the frequencies were within 1.6% and nine in ten within 7%, soft ones worst, but no intensity was compared with a measurement."}, "notes": ["By symmetry, the optical modes are 3A1 + 3E, seen in both Raman and infrared spectra.", "Only a few kinds of bond are examined in naming a mode's motion, so it may also stretch others.", "The lines are at their harmonic, transverse frequencies. Stability away from Γ wasn't calculated. Intensities are areas, averaged over directions and for a mole of the formula as it's written. A relative one has the largest as 100. Brackets give the direction of the field that is absorbed. Only the main shares of the kinetic energy are given.", "The remaining notes are on the crystal's structure and ground state.", "The gap in r²SCAN+rVV10 is typically 20 to 30% too narrow, by our tests."], "caution": "The crystal's structure or ground state is in some doubt; see the notes after the results.", "structure": {"cell": {"a": 4.086, "c": 6.706}, "sites": [["Mg", "1a", 0, 0, 0], ["Zn", "1b", "1/3", "2/3", 0.4989], ["Se", "1a", 0, 0, 0.6157], ["Se", "1b", "1/3", "2/3", 0.1341]], "relaxed_in": "r²SCAN+rVV10", "starting_structure": "a calculated one from the Open Quantum Materials Database"}, "values": {"infrared_active_lines": 6, "strongest_line_cm-1": 299, "its_intensity_km_per_mol": 344, "total_intensity_km_per_mol": 921, "highest_polar_longitudinal_frequency_cm-1": 337, "lines": [{"frequency_cm-1": 54, "symmetry": "E (⊥ c)", "relative_intensity": 0, "raman_active": true, "kinetic_energy": "Se 64%, Zn 22%"}, {"frequency_cm-1": 173, "symmetry": "A1 (∥ c)", "relative_intensity": 5, "raman_active": true, "kinetic_energy": "Se 70%, Zn 28%"}, {"frequency_cm-1": 186, "symmetry": "E (⊥ c)", "relative_intensity": 69, "raman_active": true, "kinetic_energy": "Zn 52%, Se 48%", "motion": "stretches Zn–Se"}, {"frequency_cm-1": 208, "symmetry": "A1 (∥ c)", "relative_intensity": 30, "raman_active": true, "kinetic_energy": "Se 55%, Zn 45%", "motion": "stretches Zn–Se"}, {"frequency_cm-1": 294, "symmetry": "A1 (∥ c)", "relative_intensity": 64, "raman_active": true, "kinetic_energy": "Mg 88%", "motion": "stretches Mg–Se"}, {"frequency_cm-1": 299, "symmetry": "E (⊥ c)", "relative_intensity": 100, "raman_active": true, "kinetic_energy": "Mg 76%, Se 24%", "motion": "stretches Mg–Se"}]}, "ground_state": {"method": "r²SCAN+rVV10", "program": "dft", "energy_above_hull_meV_per_atom": 33, "magnetic_order": "none"}, "notes_on_the_results": {"notes": ["The Born charges, as means over directions and each element's atoms, are 1.91 for Mg, 2.05 for Zn and −1.98 for Se.", "The remaining notes are on the crystal's structure and ground state.", "Another structure of this formula, one from Alexandria in space group Pna2_1, lies 9 meV per atom below the crystal."]}, "run_times": {"this_property": ["r²SCAN+rVV10 finite-difference Γ-point phonons with their ground state (4 atoms, 196 k-points): 18 s on 16 vCPUs (AMD EPYC).", "r²SCAN DFPT permittivity and Born charges with their ground state (4 atoms, 196 k-points, further k-points of its own for the field's response): 31 s on 4 vCPUs (AMD EPYC).", "Together these used 6.9 vCPU-minutes."]}}